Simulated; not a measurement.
{"formula": "Pb7Bi4Se13", "space_group": "C2/m", "property": "orbital make-up of the electronic states", "method": {"name": "r²SCAN+rVV10, with Löwdin's projections of the states", "program": "our DFT code", "known_error": "In our tests on 61 crystals, our DFT code and VASP agreed within 0.05 eV on a centre and 1 point on a share nine times in ten, but another choice of orbitals often changes a share by 10 to 60% of itself, and typically moves a centre by 0.1 eV, or by 0.3 for an early metal's d and 0.7 for a metal's p."}, "notes": ["Our DFT code projects the states on free atoms' orbitals, made orthogonal by Löwdin's method, and our own script averages over energy, so counts and shares are approximate.", "A shell's centre is the mean energy of the middle 80% of its filled states, over all its element's atoms, and its marks are the means around their 10% and 90% points. Its count includes its share of the bonds, so a formally empty shell has one too.", "Energies are from the valence-band top, and states are counted down to −17 eV. A shell may have gaps between its marks, so its centre is a mean and needn't be a level. Weight in a distant band can pull a mark far out, and the centre too.", "The shares of the highest filled and the lowest empty state are means over any states that are degenerate with them. Those within 0.3 eV can differ, since a flatter band nearby can outweigh that state.", "The rest of the states lies in shells that aren't named, such as most elements' outer s, or in no orbital, as between the atoms.", "These states are calculated without spin–orbit coupling, which would split Bi 6p, Pb 6p and Se 4p, and could mix or swap the make-up of the band edges.", "The remaining notes are on the crystal's structure and ground state.", "The ground state's band edges weren't searched for again with spin–orbit coupling, so its gap with that may be too wide. The ground state's two gaps alone don't show whether spin–orbit coupling has inverted the bands.", "Without spin–orbit coupling, the gap in r²SCAN+rVV10 of a compound of Pb, Bi or Po can be far wider than the real one, as it is in PbTe and Bi₂Te₃.", "With spin–orbit coupling a gap in r²SCAN+rVV10 is usually too narrow, unless the bands are inverted, so it needn't be nearer the real one than the gap without."], "values": {"filled_shells": {"Pb 6s": {"electrons_per_atom": 1.9, "centre_eV": -7.34, "lower_mark_eV": -9.5, "upper_mark_eV": -1.6}, "Pb 6p": {"electrons_per_atom": 1.6, "centre_eV": null, "lower_mark_eV": null, "upper_mark_eV": -1.4}, "Bi 6s": {"electrons_per_atom": 2.0, "centre_eV": -10.46, "lower_mark_eV": -13.7, "upper_mark_eV": -3.9}, "Bi 6p": {"electrons_per_atom": 2.3, "centre_eV": null, "lower_mark_eV": null, "upper_mark_eV": -1.9}, "Se 4p": {"electrons_per_atom": 4.6, "centre_eV": -2.29, "lower_mark_eV": -5.2, "upper_mark_eV": -0.7}}, "shares_within_0.3_eV_of_the_valence_band_top_percent": {"Se 4p": 76, "Pb 6s": 14, "Pb 6p": 3, "Bi 6s": 2, "Bi 6p": 2, "the rest": 2}, "shares_within_0.3_eV_of_the_conduction_band_bottom_percent": {"Bi 6p": 39, "Pb 6p": 32, "Se 4p": 9, "Pb 6s": 1, "the rest": 19}, "shares_of_the_highest_filled_state_percent": {"Se 4p": 72, "Pb 6s": 17, "Bi 6p": 4, "Pb 6p": 3, "Bi 6s": 1, "the rest": 3}, "shares_of_the_lowest_empty_state_percent": {"Bi 6p": 41, "Pb 6p": 35, "Se 4p": 3, "the rest": 21}}, "structure": {"cell": {"a": 14.072, "b": 4.229, "c": 23.654, "beta": 96.79}, "sites": [["Pb", "2a", 0, 0, 0], ["Pb", "4i", 0.1472, 0, 0.5414], ["Pb", "4i", 0.2611, 0, 0.2844], ["Pb", "4i", 0.4799, 0, 0.163], ["Bi", "4i", 0.2571, 0, 0.9138], ["Bi", "4i", 0.4407, 0, 0.6234], ["Se", "2d", 0, 0.5, 0.5], ["Se", "4i", 0.0784, 0, 0.6518], ["Se", "4i", 0.1207, 0, 0.1178], ["Se", "4i", 0.1514, 0, 0.8071], ["Se", "4i", 0.2082, 0, 0.408], ["Se", "4i", 0.3672, 0, 0.0402], ["Se", "4i", 0.3834, 0, 0.7314]], "relaxed_in": "r²SCAN+rVV10", "starting_structure": "a calculated one from the Materials Project"}, "ground_state": {"method": "r²SCAN+rVV10", "program": "our DFT code", "energy_above_hull_meV_per_atom": 6, "magnetic_order": "none"}, "notes_on_the_results": {"notes": ["Part of Pb 6p lies far down, among the s bands, which pull its lower mark down to −12.5 eV, and can pull its centre too, which comes out at −3.78 eV, so neither is given as a value.", "Part of Bi 6p lies far down, among the s bands, which pull its lower mark down to −10.8 eV, and can pull its centre too, which comes out at −4.00 eV, so neither is given as a value."]}, "run_times": {"this_property": ["Our DFT code, r²SCAN+rVV10 single point with density of states (24 atoms, 147 k-points, 588-point k-mesh for the density of states): 3.8 min on 16 vCPUs (AMD EPYC)."]}}